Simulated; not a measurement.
{"formula": "Rb2AgGdCl6", "space_group": "Fm-3m", "property": "band gap", "method": {"name": "HSE06, without phonons or spin–orbit coupling", "program": "dft", "known_error": "In our tests on ten ionic halides to which it gave 4 to 6 eV, HSE06 was 1.1 to 2.6 eV narrower than the measured band gap."}, "notes": ["The least direct gap is taken within one spin.", "HSE06 with spin–orbit coupling isn't set up here for magnets.", "The remaining notes are on the crystal's structure and ground state.", "r²SCAN+rVV10 can choose the wrong magnetic order, or give one to a crystal that really has none."], "caution": "The crystal's structure or ground state is in some doubt; see the notes after the results.", "values": {"band_gap_eV": 4.99, "gap_type": "indirect", "valence_top_at": "L", "conduction_bottom_at": "Γ", "least_direct_gap_eV": 5.29, "least_direct_gap_at": "L", "band_gap_with_spin_orbit_eV": null}, "structure": {"cell": {"a": 10.606}, "sites": [["Rb", "8c", 0.25, 0.25, 0.25], ["Ag", "4a", 0, 0, 0], ["Gd", "4b", 0.5, 0.5, 0.5], ["Cl", "24e", 0.2515, 0, 0]], "relaxed_in": "r²SCAN+rVV10", "starting_structure": "a calculated one from the Materials Project"}, "ground_state": {"method": "r²SCAN+rVV10", "program": "dft", "energy_above_hull_meV_per_atom": 42, "band_gap_eV": 3.13, "magnetic_order": "ferromagnetic", "kind_of_order_is_decided_in_this_method": false}, "notes_on_the_results": {"notes": ["Both edges belong to the majority spin.", "The remaining notes are on the crystal's structure and ground state.", "The magnetic order is undecided, since the lowest states are too close to rank with confidence. The spins lie 7.5 Å or more apart and hardly couple, so they would be paramagnetic at all but the lowest temperatures."]}, "run_times": {"this_property": ["HSE06 single point with band energies (10 atoms, 16 k-points, bands at 2 k-points, spin-polarised): 13 s on 16 vCPUs (AMD EPYC)."]}}